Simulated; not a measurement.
{"formula": "TlCuPu2Se4", "space_group": "Cmcm", "property": "magnetic ground state among collinear orders", "method": {"name": "r²SCAN+rVV10", "program": "dft", "known_error": "On compounds of Ce, Yb and the actinides in our tests, it told rightly whether a magnet has a net moment or is an antiferromagnet in 29 of 41, and gave moments to 30 of 43 that have no magnetic order."}, "notes": ["The moments are spins alone, and a site's is that within a sphere whose radius is about 0.4 of its atom's shortest bond.", "A label such as Se1 counts that element's sites, in the structure's order.", "The values with spin–orbit coupling rest on a further run, with no atom moved and the spins started along c. All the others leave it out. A small change in an actinide's spin doesn't show that the coupling matters little.", "A partly filled 5f shell has several states in r²SCAN, and a calculation can end in one that is up to 0.1 eV per atom above the lowest, with another gap and another ranking of the magnetic orders.", "The moments on plutonium are the spins alone, without the orbital moment, which opposes the spin and is usually as large or larger. The real moments on plutonium, and their order, may be quite different, or they may vanish. With five 5f electrons plutonium's real moment is about 1 μB at most, and with six it is zero, so a larger spin here doesn't mean a larger real moment.", "This is the lowest state found from 13 collinear starts.", "r²SCAN puts the filled 5f levels of plutonium too high and the empty ones too low, so the real gap may be much wider than r²SCAN's."], "caution": "Some of these results are doubtful; see the notes after them.", "values": {"magnetic_order": "antiferromagnetic", "kind_of_order_is_decided_in_this_method": true, "net_moment_μB_per_formula_unit": 0.0, "site_moments_μB": {"Cu": [0.03, -0.03], "Pu": [4.8, -4.8], "Se1": [0.07, -0.07], "Se2": [0.04, -0.04]}, "with_spin_orbit": {"sizes_of_spin_moments_μB": {"Pu": 4.62}}, "without_it_on_the_same_k_points": {"sizes_of_spin_moments_μB": {"Pu": 4.8}}, "list_of_orders": null}, "structure": {"cell": {"a": 4.137, "b": 14.379, "c": 14.234}, "sites": [["Tl", "4c", 0, 0.1107, 0.25], ["Cu", "4c", 0, 0.841, 0.25], ["Pu", "8f", 0, 0.367, 0.0612], ["Se", "4a", 0, 0, 0], ["Se", "4c", 0, 0.4359, 0.25], ["Se", "8f", 0, 0.2632, 0.6154]], "relaxed_in": "r²SCAN+rVV10", "starting_structure": "a calculated one from the Alexandria database"}, "ground_state": {"method": "r²SCAN+rVV10", "program": "dft", "energy_above_hull_meV_per_atom": 3}, "notes_on_the_results": {"notes": ["Spins are parallel out to 4.20 Å, and opposed in all of the Pu–Pu pairs at 4.32 Å and in none at 5.38 Å. The spins form (010) layers 3.4 to 3.8 Å apart, two up and two down. The pairs that Se bridges at over 140° are Pu–Se–Pu at 5.90 Å (180°), all parallel.", "The runs that ranked the magnetic orders may have filled the f orbitals differently, so their differences in energy aren't given.", "The ground state's band edges weren't searched for again with spin–orbit coupling, so its gap with that may be too wide.", "A run with spin–orbit coupling can settle in several states, so it was started both afresh and from the saved density of a run without the coupling. The start from the density gives the values with the coupling, since it ended 62 meV per Pu atom below the fresh start, which had a gap of 0.12 eV. These starts can't rule out a still lower state. Each run that read the density was on the DFT code, and its time includes a repeat of the run that saved it."]}}